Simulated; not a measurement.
{"formula": "La4IrSi3", "space_group": "Pmm2", "property": "plasma frequency and Fermi velocity", "method": {"name": "r²SCAN", "program": "The DFT code and BoltzTraP2 26.3.1", "known_error": "In our tests on 28 metals, its plasma frequencies missed the measured ones by 13% in the median and were mostly too high, most of all in the magnets Fe and FeSn, at 1.7 and 2.6 times the measured."}, "notes": ["BoltzTraP2 interpolated the bands from 448 irreducible k-points. The sums over the Fermi surface are at 300 K, without spin–orbit coupling. The plasma frequency is Drude's, unscreened. All electrons are taken to have one mean free path λ, which isn't calculated. Correlations that make electrons heavier are left out.", "These are the figures of the magnetic order that is given, and can change much with that order.", "The remaining notes are on the crystal's structure and ground state.", "r²SCAN can give a metal moments that are too large, or that the real one lacks, and can choose the wrong order."], "caution": "The crystal's structure or ground state is in some doubt; see the notes after the results.", "structure": {"cell": {"a": 4.038, "b": 4.484, "c": 11.328}, "sites": [["La", "1a", 0, 0, 0], ["La", "1b", 0, 0.5, 0.4957], ["La", "1c", 0.5, 0, 0.7085], ["La", "1d", 0.5, 0.5, 0.2198], ["Ir", "1a", 0, 0, 0.2834], ["Si", "1b", 0, 0.5, 0.7886], ["Si", "1c", 0.5, 0, 0.4109], ["Si", "1d", 0.5, 0.5, 0.9172]], "relaxed_in": "r²SCAN", "starting_structure": "a calculated one from the Alexandria database"}, "values": {"plasma_frequency_eV": 2.43, "rms_fermi_velocity_1e5_m_per_s": 2.95, "resistivity_times_mean_free_path_1e-16_ohm_m2": 26.7, "lowest_plasma_frequency_eV": 1.19, "highest_plasma_frequency_eV": 3.33, "resistivity_times_mean_free_path_along_best_axis_1e-16_ohm_m2": 15.5, "resistivity_times_mean_free_path_along_worst_axis_1e-16_ohm_m2": 89.4, "spin_polarisation_of_current_percent": 13}, "ground_state": {"method": "r²SCAN", "program": "dft", "energy_above_hull_meV_per_atom": 72, "magnetic_order": "ferromagnetic", "kind_of_order_is_decided_in_this_method": false}, "notes_on_the_results": {"notes": ["The plasma frequency is 3.33 eV along a, 2.28 along b and 1.19 along c, with a root mean square of 2.43.", "The resistivity times λ is 15.5 × 10⁻¹⁶ Ω m² along a, 27.1 along b and 89.4 along c, with a harmonic mean of 26.7.", "The mean plasma frequency is 1.83 eV for the majority spin and 1.60 eV for the minority spin, which add in squares. In these sums the two spins have 0.35 and 0.32 states per eV and atom, with root-mean-square velocities of 3.07 and 2.80 × 10⁵ m/s. With one relaxation time, the current's spin polarisation is 13%, in favour of the majority spin.", "The remaining notes are on the crystal's structure and ground state.", "The magnetic order is undecided, since the lowest states are too close to rank with confidence."]}, "run_times": {"this_property": ["r²SCAN single point with band energies, 5 runs (8 atoms, 504 k-points, spin-polarised): from 45 s (bands at 72 k-points) to 1.8 min (bands at 320 k-points) on 16 vCPUs (Intel Xeon), summing to 6.7 min.", "BoltzTraP2, band interpolation and Boltzmann transport, 3 runs (8 atoms): from 3 s (11 bands, 72 irreducible k-points) to 5 s (11 bands, 448 irreducible k-points) on 4 vCPUs (Intel Xeon), summing to 12 s.", "Together these used 1.8 vCPU-hours."]}}